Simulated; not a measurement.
{"formula": "UNiSi", "space_group": "Pnma", "property": "magnetic ground state among collinear orders", "method": {"name": "r²SCAN", "program": "dft", "known_error": "On compounds of Ce, Yb and the actinides in our tests, it told rightly whether a magnet has a net moment or is an antiferromagnet in 29 of 41, and gave moments to 30 of 43 that have no magnetic order."}, "notes": ["The moments are spins alone, and a site's is that within a sphere whose radius is about 0.4 of its atom's shortest bond.", "The values with spin–orbit coupling rest on a further run, with no atom moved and the spins started along c. All the others leave it out. A small change in an actinide's spin doesn't show that the coupling matters little.", "A partly filled 5f shell has several states in r²SCAN, and a calculation can end in one that is up to 0.1 eV per atom above the lowest, with another gap and another ranking of the magnetic orders. In our tests, r²SCAN's volumes for metals with moments on uranium ran from 4% too small to 7% too large.", "The moments on uranium are the spins alone, without the orbital moment, which opposes the spin and is usually as large or larger. The real moments on uranium, and their order, may be quite different, and in many such metals they vanish.", "DFT can miss strong correlation in the 5f bands of uranium, so the real states at the Fermi level may be quite different.", "r²SCAN can give a metal moments that are too large, or that the real one lacks, and can choose the wrong order."], "caution": "Some of these results are doubtful; see the notes after them.", "values": {"magnetic_order": "antiferromagnetic", "kind_of_order_is_decided_in_this_method": true, "net_moment_μB_per_formula_unit": 0.0, "site_moments_μB": {"U": [2.01, -2.01], "Ni": [0.05, -0.05]}, "with_spin_orbit": {"sizes_of_spin_moments_μB": {"U": 1.83}}, "without_it_on_the_same_k_points": {"sizes_of_spin_moments_μB": {"U": 2.01}}, "list_of_orders": [{"order": "the ground state's order (spins opposed in half of the U–U pairs at 3.44 Å, none at 3.60 Å and none at 7.04 Å)", "energy_meV_per_magnetic_atom": -33}, {"order": "spins opposed in all of the U–U pairs at 3.44 Å, none at 3.60 Å and none at 7.04 Å", "energy_meV_per_magnetic_atom": -5.9}, {"order": "spins opposed in none of the U–U pairs at 3.44 Å, half at 3.60 Å and none at 7.04 Å", "energy_meV_per_magnetic_atom": -1.3}, {"order": "spins opposed in none of the U–U pairs at 3.44 Å, half at 3.60 Å and all at 7.04 Å", "energy_meV_per_magnetic_atom": -0.7}, {"order": "parallel spins, with some smaller moments reversed", "energy_meV_per_magnetic_atom": 0}]}, "structure": {"cell": {"a": 7.044, "b": 4.195, "c": 6.861}, "sites": [["U", "4c", 0.0201, 0.25, 0.1972], ["Ni", "4c", 0.3139, 0.25, 0.9179], ["Si", "4c", 0.1894, 0.25, 0.5936]], "relaxed_in": "r²SCAN", "starting_structure": "a calculated one from the Materials Project"}, "ground_state": {"method": "r²SCAN", "program": "dft", "energy_above_hull_meV_per_atom": 31}, "notes_on_the_results": {"notes": ["By their coarse meshes of k-points, the list's energies can be several meV off. The list's structure is the one to which the ground state's order relaxed, which favours that order. Once they have relaxed too, others can lie far closer to it.", "The crystal's relaxation moved far from the starting structure.", "Spins are opposed in half of the U–U pairs at 3.44 Å and in none at 3.60 Å. The spins form (010) layers 2.1 Å apart, two up and two down.", "This is the lowest state found from 29 collinear starts. The list's distances and energies, per U, are from rougher runs with fewer k-points, on one structure close to the final one. With the two compared states relaxed and with the full k-points, this state lies 16.1 meV per U below parallel spins. The list leaves out further states.", "Its starting structure has U atoms only 2.65 Å apart, so it was also relaxed from the more open forms that r²SCAN gives UIrSi and URhSi. Its ground state, which is the lowest of the three, comes from one of those."]}}